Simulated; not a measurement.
{"formula": "LaAsS", "space_group": "I4/mmm", "property": "band gap", "method": {"name": "HSE06, without phonons or spin–orbit coupling", "program": "dft", "known_error": "In our tests HSE06 closed several narrow gaps, of up to 0.3 eV, and an optical one of 0.75 eV. A zero can also be false where the real crystal has a lower symmetry."}, "notes": ["The calculation keeps the crystal's symmetry, so it could miss a gap that needs orbitals or charges to order, or atoms to pair."], "caution": "The crystal's structure or ground state is in some doubt; see the notes after the results.", "values": {"band_gap_eV": 0.0}, "structure": {"cell": {"a": 3.992, "c": 17.886}, "sites": [["La", "4e", 0, 0, 0.1458], ["As", "4c", 0, 0.5, 0], ["S", "4e", 0, 0, 0.3134]], "relaxed_in": "r²SCAN", "starting_structure": "a calculated one from the Alexandria database"}, "ground_state": {"method": "r²SCAN", "program": "dft", "energy_above_hull_meV_per_atom": 49, "band_gap_eV": 0.0, "magnetic_order": "none"}, "notes_on_the_results": {"notes": ["The valence and conduction bands overlap, by at least 0.26 eV.", "The remaining notes are on the crystal's structure and ground state.", "The crystal lies 49 meV per atom above another structure of this formula, in space group Pnma."]}, "run_times": {"this_property": ["HSE06 single point with band energies (6 atoms, 147 k-points, bands at 11 k-points): 22 s on 16 vCPUs (Intel Xeon)."]}}